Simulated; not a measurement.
{"formula": "SrScAsH2", "space_group": "Cmcm", "property": "lattice thermal conductivity", "of": {"temperature_K": 300}, "method": {"name": "the phonons' Boltzmann equation with three-phonon, four-phonon and isotope scattering but none by electrons, and wave-like tunnelling between branches, on forces from r²SCAN", "program": "The DFT code, phono3py 4.13 and FourPhonon 1.3, with our own scripts for the force constants", "known_error": "In our test of r²SCAN near 300 K on 44 crystals that are bonded in three dimensions, it lay typically 13% above single crystals' measured values and 50% above polycrystals', and one in ten was off by a factor of 2. None of those was a metal or a magnet, or held hydrogen."}, "notes": ["The conductivity is a mean over directions, for the perfect lattice as it is at 0 K, whether or not that survives to this temperature.", "The force constants were fitted to the forces in 128 randomly displaced supercells, without the long-range forces of Born charges, which need a gap.", "In r²SCAN the crystal has no gap, or one of under 0.1 eV. Heat that electrons carry, which is most of a good metal's, is left out, and so is their scattering of phonons. In our test, InAs, InSb and black phosphorus, whose calculated gaps are under 0.1 eV, came within 13% of their measured conductivities. Cu, TiC and θ-TaN came within 15% of the lattice's part in published calculations that have that scattering, but W was 4 times as high. Al was about 2 to 3.5 times as high as published even without it. TiN, HfN, TaC and NbC, which were checked for their high values, were 4 to 9 times as high as published lattice parts.", "The strongest bonds set the cubic forces' share, which says little of a loosely held atom.", "The carriers' medians are weighted by the heat that each mode carries, and that of the free path needn't be the product of the other two. These medians follow whichever modes still carry the heat, so more scattering can raise them.", "Branches are counted from the lowest at each wavevector.", "The phonons' mesh has 910 wavevectors, and a listed mode's share of the heat is that of all its equivalent wavevectors together. The modes nearest Γ also stand for the longer waves that the mesh misses, so their shares, and those of the lowest frequencies, depend on the mesh.", "Tunnelling between branches is in the conductivity, and is left out of the shares of the heat and of the medians.", "The grains' walls are taken to scatter every phonon. The values by axis within one grain include tunnelling.", "The crystal is taken as perfectly ordered, and any mixing of its elements on one kind of site, as in a solid solution, would usually lower the conductivity, and greatly if their masses differ widely.", "Hydrogen's zero-point motion is large, and its effect on the force constants is left out. In our test, r²SCAN gave LiH 1.5 times its measured conductivity, and NaH 3 times a pressed pellet's.", "The heat capacity and the diffusivity too are the vibrations' alone.", "The supercells' electrons are smeared by 0.2 eV, which weakens any anomaly that comes from the Fermi surface.", "Wavevectors q are in the reciprocal axes of the conventional cell."], "caution": "The crystal's structure or ground state is in some doubt; see the notes after the results.", "structure": {"cell": {"a": 3.881, "b": 11.966, "c": 7.352}, "sites": [["Sr", "4c", 0, 0.2692, 0.25], ["Sc", "4a", 0, 0, 0], ["As", "4c", 0, 0.5442, 0.25], ["H", "8f", 0, 0.1669, 0.5578]], "relaxed_in": "r²SCAN", "starting_structure": "a calculated one from the Alexandria database"}, "values": {"conductivity_W_per_m_K": 11, "conductivity_by_axis_W_per_m_K": {"a": 14, "b": 7.6, "c": 11}, "isotopically_pure_conductivity_W_per_m_K": 11, "conductivity_in_100_nm_grains_W_per_m_K": 7.3, "conductivity_by_axis_within_one_100_nm_grain_W_per_m_K": {"a": 9.9, "b": 4.3, "c": 7.6}, "frequency_below_which_heat_is_carried_in_100_nm_grains_cm-1": {"50%": 102, "90%": 187}, "percent_of_heat_by_the_lowest_three_branches_in_100_nm_grains": 47, "lattice_thermal_diffusivity_mm2_per_s": 6.6, "isochoric_heat_capacity_MJ_per_m3_K": 1.64, "heat_carriers": {"median_free_path_nm": 32, "median_speed_km_per_s": 2.7, "median_lifetime_ps": 13, "percent_of_heat_capacity_that_carries_half_the_heat": 3.9}, "frequency_below_which_heat_is_carried_cm-1": {"50%": 83, "90%": 177}, "percent_of_heat_by_frequency_cm-1": {"0 to 25": 3, "25 to 50": 22, "50 to 75": 20, "75 to 100": 16, "100 to 125": 10, "125 to 150": 9, "150 to 175": 10, "175 to 200": 4, "200 to 225": 2, "over 225": 4}, "percent_of_heat_by_branch": {"1": 22, "2": 17, "3": 20, "4": 4, "5": 4, "6": 2, "7 to 30": 31}, "modes_that_carry_the_most_heat": [{"branch": 3, "at": "q = (0, 0, 1/7)", "equivalent_wavevectors": 2, "frequency_cm-1": 32, "speed_km_per_s": 4.8, "lifetime_ps": 84, "percent_of_heat": 1.9}, {"branch": 1, "at": "q = (1/13, 0, 1/7)", "equivalent_wavevectors": 4, "frequency_cm-1": 26, "speed_km_per_s": 2.8, "lifetime_ps": 140, "percent_of_heat": 1.7}, {"branch": 3, "at": "q = (1/13, 0, 0)", "equivalent_wavevectors": 2, "frequency_cm-1": 38, "speed_km_per_s": 5.7, "lifetime_ps": 53, "percent_of_heat": 1.7}, {"branch": 3, "at": "q = (0, 1/5, 1/7)", "equivalent_wavevectors": 4, "frequency_cm-1": 41, "speed_km_per_s": 4.5, "lifetime_ps": 47, "percent_of_heat": 1.5}, {"branch": 3, "at": "q = (1/13, 1/5, 0)", "equivalent_wavevectors": 4, "frequency_cm-1": 46, "speed_km_per_s": 5.2, "lifetime_ps": 35, "percent_of_heat": 1.5}, {"branch": 1, "at": "q = (1/13, 1/5, 1/7)", "equivalent_wavevectors": 8, "frequency_cm-1": 31, "speed_km_per_s": 2.8, "lifetime_ps": 62, "percent_of_heat": 1.4}, {"branch": 3, "at": "q = (0, 1/5, 0)", "equivalent_wavevectors": 2, "frequency_cm-1": 31, "speed_km_per_s": 5.4, "lifetime_ps": 57, "percent_of_heat": 1.3}, {"branch": 1, "at": "q = (0, 1/5, 0)", "equivalent_wavevectors": 2, "frequency_cm-1": 16, "speed_km_per_s": 2.8, "lifetime_ps": 180, "percent_of_heat": 1.1}], "heat_capacity_weighted_anharmonic_linewidth_percent_of_frequency": 1.1, "cubic_forces_at_classical_thermal_displacements_percent_of_harmonic": 19, "four_phonon_percent_of_heat_carrying_phonons_scattering": 8, "tunnelling_percent_of_conductivity": 1}, "ground_state": {"method": "r²SCAN", "program": "dft", "energy_above_hull_meV_per_atom": 0, "magnetic_order": "none"}, "notes_on_the_results": {"notes": ["The conductivity would be 10% higher without four-phonon scattering, and 2% lower in the relaxation-time approximation.", "Our own correction for the longest sound waves, which phono3py's mesh samples poorly, gives 8% of the conductivity.", "By the fitted force constants, the lowest optical mode at Γ is 91 cm⁻¹, moving the atoms mostly along c, with 57% of its kinetic energy on Sr, 33% on As and 10% on Sc; and the lowest mode of the waves that double the cell, at q = (0, 0, 1/2), is 59 cm⁻¹, moving the atoms mostly along b, with 46% of its kinetic energy on As, 40% on Sr and 13% on Sc. A mode can be low because its atoms are heavy, so these shares needn't show which atom is held most loosely.", "A separate calculation of its harmonic spectrum, by frozen waves, found no imaginary mode at its own wavevectors.", "The remaining notes are on the crystal's structure and ground state.", "The ground state's bands, in r²SCAN, touch or overlap only slightly, and that functional can close a real gap."]}, "run_times": {"this_property": ["Drawing of randomly displaced supercells: 1 s on 4 vCPUs (AMD EPYC).", "r²SCAN single point, 132 runs: from 9 s (30 atoms, 3×3×3 k-mesh) to 78 s (50 atoms, 60 k-points) on 16 vCPUs, summing to 67 min.", "phono3py and FourPhonon, phonon Boltzmann transport with three-phonon scattering and randomly sampled four-phonon processes, after a fit of force constants to given forces (10 atoms, 910 three-phonon q-points): 2.6 min on 16 vCPUs (Intel Xeon).", "Together these used 19 vCPU-hours."]}}